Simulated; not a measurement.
{"formula": "Sn", "space_group": "Fd-3m", "property": "relaxed structure and ground state", "method": {"name": "B3LYP", "program": "dft", "in_general": "The crystal is relaxed with density functional theory in a plane-wave PAW code, using B3LYP, a hybrid functional that was fitted to molecules, with a fifth of exact exchange, with spin. DFT starts from a learned potential's guess (PET-MAD or PET-OMat) where that lies near the starting structure, and from the starting structure too where the guess goes far. A few collinear magnetic orders are tried wherever a moment survives, and the relaxation keeps the starting symmetry unless such an order lowers it. All this is at 0 K, for perfectly ordered crystals, without zero-point energy, spin–orbit coupling, a Hubbard U or long-range dispersion forces. Here r²SCAN relaxes each crystal first and searches its magnetic orders. B3LYP then relaxes it again on a coarser k-mesh, and its energy is corrected to the usual mesh by the change that r²SCAN shows between the two. In HSE06, where we tested it, that leaves an error of about 2 meV per atom in an insulator, and up to 20 in a metal. Where both functionals give a crystal no moments and a gap of over 0.15 eV, and r²SCAN shows that the coarser mesh displaces its structure, that is corrected in the same way."}, "notes": ["Formation energy: 0.000 eV per atom, from grey Sn (space group Fd-3m).", "B3LYP began from r²SCAN's result, and ran on a coarser k-mesh. Its energy is corrected to the usual mesh by the change that r²SCAN shows between the two, which in a metal leaves it uncertain by 5 to 20 meV per atom."], "caution": "Some of these results are doubtful; see the notes after them.", "values": {"volume_Å3_per_atom": 37.15, "density_g_per_cm3": 5.31, "formation_energy_eV_per_atom": 0.0, "magnetic_order": "none"}, "structure": {"origin_choice": 2, "cell": {"a": 6.673}, "sites": [["Sn", "8a", 0.125, 0.125, 0.125]], "relaxed_in": "B3LYP", "starting_structure": "a measured one from the Crystallography Open Database", "before_relaxation": {"space_group": "Fd-3m", "origin_choice": 2, "cell": {"a": 6.491}, "sites": [["Sn", "8a", 0.125, 0.125, 0.125]]}}, "measured": ["Measured at an unlisted temperature: a = 6.491 Å (Wyckoff, Crystal Structures, volume 1, 1963; COD 9008568). The relaxed volume is 8.7% larger."], "notes_on_the_results": {"notes": ["Relaxed Sn: space group Fd-3m, 2 atoms in the primitive cell, 37.15 Å³ per atom, 5.31 g/cm³", "Neighbours: Sn has 4 Sn at 2.89 Å [tetrahedron].", "Magnetism: no moments.", "r²SCAN had relaxed the crystal to 35.39 Å³ per atom.", "Band gap (B3LYP): not settled. The run ends with no gap, but an unscreened hybrid keeps a slight overlap of bands that its start had, so a gap of a few tenths of an eV isn't ruled out."]}, "run_times": {"this_calculation": ["r²SCAN single point, 3 runs (2 atoms): from 2 s (9×9×9 k-mesh) to 3 s (14×14×14 k-mesh) on 4 vCPUs (Intel Xeon), summing to 8 s.", "r²SCAN relaxation, 2 runs (2 atoms): 5 s (14×14×14 k-mesh, 2 steps) and 8 s (11×11×11 k-mesh, 4 steps) on 4 vCPUs (Intel Xeon).", "B3LYP relaxation (2 atoms, 9×9×9 k-mesh, 5 steps): 9.5 min on 16 vCPUs (Intel Xeon).", "Together these used 2.6 vCPU-hours."]}}